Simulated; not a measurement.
{"formula": "Zr2Ru5SnSi2", "space_group": "P4/mbm", "property": "relaxed structure and formation energy", "method": {"name": "r²SCAN", "program": "dft", "known_error": "On alloys and other crystals with few anions or none in our tests, it missed measured formation enthalpies by 0.05 eV per atom and volumes by 1.5% on average. Its competing phases and elements may have used any of our builds. Put on one zero, their energies agreed within 0.13 meV per atom in nine of ten, but about one magnetic run in fifty ended in another state."}, "notes": ["A learned potential took the relaxation's first steps, and DFT finished it. No distortion of lower symmetry was looked for, except any that an order of spins or orbitals brings, so the crystal may be unstable against one.", "The values with spin–orbit coupling rest on a further run, with no atom moved. All the others leave it out.", "The hull is built from a list of measured and predicted phases of these elements, in the same method. Most of those were relaxed by a learned potential and then loosely by DFT, which in a few left the potential's cell as it was.", "In our tests the cohesive energies of 22 transition metals missed by 0.4 eV per atom on average, and a compound carries its elements' errors in proportion.", "A label such as Ru1 counts that element's sites, in the structure's order.", "Our list of phases has no other structure of this formula, so none was compared.", "r²SCAN puts grey tin, the reference for Sn, about 0.1 eV per atom too far below white tin, the metal (against the real difference in Mehl et al., arXiv:2010.07168). So a metal's formation energy can be about 0.1 eV too high for each Sn atom, as our fit to measured intermetallics also finds, with a wide scatter. That changes its energy above the hull only where elemental Sn is a competing phase."], "caution": "Some of these results are doubtful; see the notes after them.", "structure": {"cell": {"a": 9.778, "c": 3.264}, "sites": [["Zr", "4g", 0.1741, 0.6741, 0], ["Ru", "2c", 0, 0.5, 0.5], ["Ru", "8j", 0.0707, 0.2122, 0.5], ["Sn", "2a", 0, 0, 0], ["Si", "4g", 0.3755, 0.8755, 0]], "relaxed_in": "r²SCAN", "before_relaxation": {"source": "a calculated one from the Alexandria database", "space_group": "P4/mbm", "cell": {"a": 9.831, "c": 3.29}, "sites": [["Zr", "4g", 0.174, 0.674, 0], ["Ru", "2c", 0, 0.5, 0.5], ["Ru", "8j", 0.0699, 0.2119, 0.5], ["Sn", "2a", 0, 0, 0], ["Si", "4g", 0.3758, 0.8758, 0]]}}, "values": {"formation_energy_eV_per_atom": -0.721, "energy_above_hull_meV_per_atom": 0, "cohesive_energy_eV_per_atom": 6.27, "band_gap_eV": 0.0, "states_at_fermi_level_per_eV_per_atom": 0.22, "unenhanced_sommerfeld_coefficient_mJ_per_K2_per_mol_of_atoms": 0.51, "density_g_per_cm3": 9.18, "volume_Å3_per_atom": 15.6, "magnetic_order": "none", "formation_energy_with_spin_orbit_eV_per_atom": -0.719, "band_gap_with_spin_orbit_eV": 0.0, "states_at_fermi_level_with_spin_orbit_per_eV_per_atom": 0.21, "dimensions_of_bonding": 3, "is_polar": false, "nearest_neighbours_Å": {"Ru–Si": 2.34, "Ru–Sn": 2.73, "Zr–Si": 2.79}, "neighbours": {"Zr": "3 Si (1 at 2.79 and 2 at 2.96 Å), 10 Ru (2 at 2.91, 4 at 3.01 and 4 at 3.10 Å) and 2 Zr at 3.26 Å", "Ru1": "4 Si at 2.37 Å, 4 Ru at 2.90 Å and 4 Zr at 2.91 Å", "Ru2": "2 Si at 2.34 Å (88° apart), 2 Sn at 2.73 Å, 4 Ru (1 at 2.90, 1 at 3.00 and 2 at 3.09 Å) and 4 Zr (2 at 3.01 and 2 at 3.10 Å)", "Sn": "8 Ru at 2.73 Å [cube]", "Si": "6 Ru (4 at 2.34 and 2 at 2.37 Å) and 3 Zr (1 at 2.79 and 2 at 2.96 Å)"}, "shortest_distances_of_other_pairs_Å": {"Sn–Sn": 3.26, "Si–Si": 3.26, "Zr–Sn": 3.61, "Sn–Si": 3.87}, "lowest_mixture_of_other_formulas": [{"formula": "Ru2ZrSn", "space_group": "Fm-3m", "share_of_atoms": 0.4, "formation_energy_eV_per_atom": -0.655, "structure_is_from": "the Materials Project"}, {"formula": "ZrRu4Si2", "space_group": "Pnma", "share_of_atoms": 0.35, "formation_energy_eV_per_atom": -0.696, "structure_is_by_analogy": true}, {"formula": "ZrRuSi", "space_group": "Ima2", "share_of_atoms": 0.15, "formation_energy_eV_per_atom": -0.999, "structure_is_by_analogy": true}, {"formula": "RuSi", "space_group": "P2_13", "share_of_atoms": 0.1, "formation_energy_eV_per_atom": -0.66, "structure_is_from": "the Materials Project"}], "energy_above_that_mixture_meV_per_atom": 0}, "notes_on_the_results": {"notes": ["The states at the Fermi level are averaged over about 0.1 eV. Its bands overlap so little that this average may be what gives it most of them, so they and the Sommerfeld coefficient are only rough.", "The formation energy is relative to ω-Zr (lower in r²SCAN than its usual form), hcp Ru, grey Sn and diamond Si.", "The ZrRuSi in the mixture lies 10 meV per atom below a measured form, which is in space group P-62m (COD 1527597).", "The relaxed crystal is itself among the listed phases, one from Alexandria.", "No lower state came from starting with parallel or opposed spins. The first, coarse run had moments, which died in the relaxation.", "It has no gap, as the valence and conduction bands overlap, by at least 0.15 eV.", "With spin–orbit coupling it has no gap, as the valence and conduction bands overlap by at least 0.10 eV. Without it there is none, as they overlap by at least 0.15 eV. The two overlaps come from different k-points, so a change in them needn't all be the coupling's."]}, "run_times": {"relaxation_and_ground_state": ["The learned potential PET-MAD, first guess at the structure, which DFT may not use (20 atoms): 13 s on 4 vCPUs (Intel Xeon).", "r²SCAN single point, 7 runs (20 atoms): from 22 s (108 k-points, light settings) to 53 s (108 k-points, spin-polarised, light settings) on 4 vCPUs (Intel Xeon), summing to 4.2 min.", "r²SCAN single point, 5 runs: from 7 s (20 atoms, 288 k-points) to 53 s (40 atoms, 56 k-points, spin-polarised, light settings) on 16 vCPUs, summing to 2.2 min.", "r²SCAN relaxation, 2 runs (20 atoms, 126 k-points, spin-polarised, 6 steps): 48 to 64 s each on 16 vCPUs (Intel Xeon).", "r²SCAN single point with band energies, 3 runs (20 atoms, 144 k-points): from 20 s (bands at 21 k-points) to 39 s (bands at 84 k-points) on 16 vCPUs, summing to 81 s.", "r²SCAN single point with band energies (20 atoms, 144 k-points, bands at 9 k-points): 37 s on 4 vCPUs (Intel Xeon).", "r²SCAN single point with density of states (20 atoms, 81 k-points, 648-point k-mesh for the density of states): 12 s on 16 vCPUs (AMD EPYC).", "r²SCAN+SOC single point with density of states (20 atoms, 81 k-points, 648-point k-mesh for the density of states): 7.5 min on 16 vCPUs (Intel Xeon).", "r²SCAN+SOC single point with band energies (20 atoms, 81 k-points, bands at 13 k-points): 21 s on 16 vCPUs (Intel Xeon).", "Together these used 3.9 vCPU-hours."]}}